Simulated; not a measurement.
{"formula": "Co5Zn", "space_group": "C2/m", "property": "relaxed structure and formation energy", "method": {"name": "r²SCAN", "program": "dft", "known_error": "On magnetic metals in our tests, it missed measured formation enthalpies by 0.08 eV per atom and volumes by 2% on average. Its competing phases and elements may have used any of our builds. Put on one zero, their energies agreed within 0.13 meV per atom in nine of ten, but about one magnetic run in fifty ended in another state."}, "notes": ["A learned potential took the relaxation's first steps, and DFT finished it. No distortion of lower symmetry was looked for, except any that an order of spins or orbitals brings, so the crystal may be unstable against one.", "The hull is built from a list of measured and predicted phases of these elements, in the same method. Most of those were relaxed by a learned potential and then loosely by DFT, which in a few left the potential's cell as it was.", "In our tests the cohesive energies of 22 transition metals missed by 0.4 eV per atom on average, and a compound carries its elements' errors in proportion.", "The states at the Fermi level are averaged over about 0.1 eV.", "A label such as Co1 counts that element's sites, in the structure's order.", "The formation energy is relative to ferromagnetic fcc Co (lower in r²SCAN than its usual form) and hcp Zn.", "r²SCAN puts the magnetic metals Cr, Fe and Co too low in energy beside many of their compounds, so one that has been made can seem unstable, most of all where that element is among its competing phases. In our tests, the formation energies of CoSb, Co₂P, Zr₂Co, HfCo₂, FeGe, FeSi and Cr₃Si lay about 0.1 to 0.2 eV per atom above measured ones, but those of Pt's alloys with Cr or Fe (CrPt₃, FePt, FePt₃ and Fe₃Pt) lay about as far below.", "r²SCAN can give a metal moments that are too large, or that the real one lacks, and can choose the wrong order."], "values": {"formation_energy_eV_per_atom": 0.029, "energy_above_hull_meV_per_atom": 48, "cohesive_energy_eV_per_atom": 4.15, "band_gap_eV": 0.0, "states_at_fermi_level_per_eV_per_atom": 0.6, "unenhanced_sommerfeld_coefficient_mJ_per_K2_per_mol_of_atoms": 1.42, "density_g_per_cm3": 8.9, "volume_Å3_per_atom": 11.2, "magnetic_order": "ferromagnetic", "kind_of_order_is_decided_in_this_method": true, "net_moment_μB_per_formula_unit": 8.92, "dimensions_of_bonding": 3, "is_polar": false, "nearest_neighbours_Å": {"Co–Co": 2.41, "Co–Zn": 2.53}, "neighbours": {"Co1": "10 Co (4 at 2.50, 4 at 2.51 and 2 at 2.54 Å) and 2 Zn at 2.57 Å [cuboctahedron]", "Co2": "10 Co at 2.44 to 2.63 Å and 2 Zn at 2.54 Å [cuboctahedron]", "Co3": "10 Co at 2.41 to 2.63 Å and 2 Zn at 2.53 Å [cuboctahedron]", "Zn": "10 Co (4 at 2.53, 4 at 2.54 and 2 at 2.57 Å) and 2 Zn at 2.54 Å [cuboctahedron]"}, "lowest_mixture_of_other_formulas": [{"formula": "Co", "share_of_atoms": 0.722}, {"formula": "Co2Zn3", "space_group": "P4_132", "share_of_atoms": 0.278, "formation_energy_eV_per_atom": -0.069, "structure_is_from": "our own calculations"}], "energy_above_that_mixture_meV_per_atom": 48}, "structure": {"cell": {"a": 10.595, "b": 2.544, "c": 5.138, "beta": 103.98}, "sites": [["Co", "2a", 0, 0, 0], ["Co", "4i", 0.3289, 0, 0.6699], ["Co", "4i", 0.3301, 0, 0.1591], ["Zn", "2c", 0, 0, 0.5]], "relaxed_in": "r²SCAN", "before_relaxation": {"source": "a calculated one from the Alexandria database", "space_group": "C2/m", "cell": {"a": 10.864, "b": 2.533, "c": 5.068, "beta": 103.59}, "sites": [["Co", "2a", 0, 0, 0], ["Co", "4i", 0.3274, 0, 0.6714], ["Co", "4i", 0.329, 0, 0.1564], ["Zn", "2c", 0, 0, 0.5]]}}, "notes_on_the_results": {"notes": ["Another structure of this formula, one from Alexandria in space group P-62m, lies 14 meV per atom above the crystal."]}, "run_times": {"relaxation_and_ground_state": ["The learned potential PET-OMat, first guess at the structure, which DFT may not use (6 atoms): 9 s on 4 vCPUs (AMD EPYC).", "r²SCAN single point, 11 runs (6 atoms): from 10 s (540 k-points, light settings) to 58 s (540 k-points, spin-polarised, light settings) on 4 vCPUs (Intel Xeon), summing to 4.3 min.", "r²SCAN single point, 23 runs (spin-polarised): from 9 s (12 atoms, 320 k-points, light settings) to 40 s (24 atoms, 144 k-points, light settings) on 16 vCPUs, summing to 5.9 min.", "r²SCAN relaxation, 5 runs (spin-polarised): from 14 s (6 atoms, 600 k-points, 6 steps) to 27 s (6 atoms, 1,280 k-points, 6 steps) on 16 vCPUs (AMD EPYC), summing to 1.7 min.", "r²SCAN single point with band energies, 2 runs (6 atoms, 1,280 k-points, spin-polarised): 21 s (bands at 440 k-points) and 22 s (bands at 441 k-points) on 16 vCPUs.", "Together these used 2.5 vCPU-hours."]}}